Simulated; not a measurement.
{"formula": "InAl7N8", "space_group": "Cm", "property": "point defect", "of": {"defect": "interstitial N"}, "method": {"name": "HSE06 supercell at one k-point, with the atoms relaxed from where r²SCAN left them after a search in PBEsol, and corrected for its size, with r²SCAN's changes of energy in a larger supercell of 128 atoms", "program": "VASP 6.6.1, with our DFT code for the band gap and the permittivities, and pydefect 0.10.1 for the correction", "known_error": "This sort of defect wasn't checked systematically, but donors' levels deeper than 0.1 eV were 0.3 eV from measured ones on average, and anion vacancies' 0.5 eV; those tests had no larger supercell and no relaxation in the hybrid."}, "notes": ["Charges from +3 to −3 were calculated, in a supercell of 64 atoms whose images lie 9.8 Å apart. There, at one mean-value k-point, away from Γ, VASP relaxed 103 defect structures with PBEsol, and then, with r²SCAN, the best at each charge that the defect held. A relaxation stops, often at its first step in the second functional, once it is predicted to gain under 4 meV more in the first or 8 meV in the second, and that gain is counted. One that runs out of steps may have up to 50 meV left. The size correction (after Kumagai and Oba) uses a static permittivity of 8.2 to 9.5 by axis.", "Each charge's spin was chosen in PBEsol, at a k-point that splits degenerate levels, so a higher one may be the true one. Only its likeliest places were calculated, so a lower one may have been missed. Only the nearest neighbours are listed, so longer bonds may be left out.", "The remaining notes are on the crystal's structure and ground state.", "The gap in r²SCAN is typically 20 to 30% too narrow, by our tests."], "caution": "Some of these results are doubtful; see the notes after them.", "structure": {"cell": {"a": 10.17, "b": 6.314, "c": 7.463, "beta": 132.77}, "sites": [["In", "2a", 0, 0, 0], ["Al", "2a", 0.0872, 0, 0.6678], ["Al", "2a", 0.5007, 0, 0.0077], ["Al", "2a", 0.5767, 0, 0.6676], ["Al", "4b", 0.2497, 0.2528, 0.5039], ["Al", "4b", 0.3372, 0.2498, 0.1753], ["N", "2a", 0.2086, 0, 0.0022], ["N", "2a", 0.277, 0, 0.6696], ["N", "2a", 0.6919, 0, 0.0059], ["N", "2a", 0.7505, 0, 0.6437], ["N", "4b", 0.0273, 0.2674, 0.1858], ["N", "4b", 0.4389, 0.2528, 0.5055]], "relaxed_in": "r²SCAN", "starting_structure": "an ordered model of a disordered alloy, made by putting other elements into a structure from the Materials Project or the Crystallography Open Database and relaxing it with the learned potential PET-OMat"}, "values": {"host_band_gap_eV": 4.55, "stable_charges": null, "transition_levels": [{"charges": "+2/+1", "above_valence_band_eV": null, "below_conduction_band_eV": null}, {"charges": "+1/0", "above_valence_band_eV": null, "below_conduction_band_eV": null}, {"charges": "0/-1", "above_valence_band_eV": null, "below_conduction_band_eV": null}]}, "ground_state": {"method": "r²SCAN", "program": "our DFT code", "energy_above_hull_meV_per_atom": 46, "magnetic_order": "none"}, "notes_on_the_results": {"notes": ["VASP then relaxed the perfect cell and seven of the defect's structures in HSE06, on the same lattice. The perfect cell's atoms moved by up to 0.01 Å, which gained 0.01 eV, and the defect's structures were given the same moves beforehand. The valence-band top is the perfect cell's highest level, moved by r²SCAN's step from its k-point to the true top. The gap of 4.55 eV is HSE06's by our DFT code on r²SCAN's structure, plus the 0.02 eV by which relaxing widened it at the cell's k-point.", "The study in r²SCAN has these doubts. A separate search, for the crystal's doping limits, found this defect lower in the first supercell, with a formation energy at the valence-band top of 1.93 eV at a charge of +1. So which charges are stable isn't settled, nor is any level or energy that this undercuts. The hybrid started only from its structures, so a level beside a charge of +2, +1 and 0 isn't settled here either.", "With r²SCAN, VASP also relaxed the states that are stable or nearly so in a larger supercell, of 128 atoms whose images lie 12.0 Å apart, and corrected them likewise. That changed their energies by −0.01 eV at +3, −0.04 eV at +2, −0.04 eV at +1, +0.07 eV at 0 and +0.09 eV at −1. HSE06 wasn't run in that cell, and its energies at those charges are given the same changes.", "As the Fermi level rises through the gap, the defect's charge seems to go from +2 to +1, then 0, then −1. (+2/+1) isn't settled, and came out 1.38 eV above the valence-band top and 3.17 eV below the conduction-band bottom. (+1/0) isn't settled, and came out 1.39 eV above the valence-band top and 3.16 eV below the conduction-band bottom. (0/−1) isn't settled, and came out 2.51 eV above the valence-band top and 2.04 eV below the conduction-band bottom.", "Counting from the valence-band top, the study from r²SCAN's energies, in HSE06's gap of 4.53 eV on r²SCAN's structure, has (+2/0) at 1.42 eV; (0/−1) at 2.60 eV. Not all of that study's levels are settled.", "At a charge of −1, it has 1 N at 1.51 Å and 1 Al at 1.77 Å. At a charge of 0, with one unpaired electron and 66% of the atoms' spin on one N, it has 1 N at 1.40 Å. At a charge of +1, it has 1 N at 1.26 Å. At a charge of +2, with one unpaired electron and 84% of the atoms' spin on two N, it has 1 N at 1.19 Å, and one Al atom has moved 0.8 Å away from it.", "At a charge of −3 it can rearrange, but the best such structure that was found misses being stable by 0.68 eV where it comes nearest: it has 5 Al at 1.85 to 2.07 Å and 1 In at 2.36 Å.", "The defect's own relaxation in HSE06 gained 0.09 eV at +3, 0.03 eV at +2, 0.06 eV at +1, 0.01 eV at 0, 0.01 eV at −1, 0.01 eV at −2 and 0.01 eV at −3.", "The following capture's numbers are only for information, and aren't settled, since its level isn't. At a charge of −1 the defect can capture a hole from the valence-band top, which frees 2.51 eV. The atoms then rearrange, by 16.9 amu^½ Å in mass-weighted distance, and give 1.28 eV to phonons, so the emission peaks at 1.23 eV. Of that relaxation, 0.23 eV is the correction for the cell's size, mostly for the ions' polarisation beyond it. The motion and its forces are only those within the cell. An atom moves by 1.5 Å or more, so that distance is too long if a like site lies nearer. By the forces that set off that motion, the phonons' mean energy is 81 meV, and so the Huang–Rhys factor is 16. That makes the band 0.76 eV wide at half its height in the cold, and 0.79 eV at 300 K. The two states' parabolas cross 0.30 eV up, which is the classical barrier to capture without light. Any error in HSE06's gap passes into these energies.", "HSE06 often makes so wide a gap too narrow, by a few tenths of an eV or, in the widest, by over 2 eV, so levels may lie further from one edge or both than is given, and one just inside the true gap may be missed."]}, "run_times": {"this_property": ["Our DFT code, r²SCAN single point (16 atoms, 63 k-points): 10 s on 4 vCPUs (AMD EPYC).", "Our DFT code, HSE06 single point (16 atoms, 32 k-points): 27 s on 16 vCPUs (AMD EPYC).", "Our DFT code, r²SCAN single point with band energies (16 atoms, 108 k-points, bands at 4 k-points): 10 s on 4 vCPUs (AMD EPYC).", "Our DFT code, r²SCAN DFPT Γ-point phonons, permittivity and Born charges with their ground state (16 atoms, 63 k-points, 63-point k-mesh for the density and further k-points of its own for the field's response): 34 s on 16 vCPUs (Intel Xeon).", "pydefect, finite-size charge corrections, 117 runs: 2 to 4 s each on 4 vCPUs, summing to 4.6 min.", "Its runs, timed or not, include those on the perfect crystal, and the semilocal search for the defect's structures."]}}